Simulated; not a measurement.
{"material": "amorphous P₀.₉Al₀.₁O₂.₄ on GaN", "family": "amorphous insulators on GaN and silicon carbide", "design": {"channel": "GaN", "host": "P", "guest": "Al", "share": 0.1, "nitrogen": 0}, "what": "one cell of amorphous P₀.₉Al₀.₁O₂.₄", "formula": "Al3O77P29", "method": "Quenched from the melt with the learned potential PET-MAD, which also gave the vibrations, and relaxed with its cell in r²SCAN (our DFT code). The gap with vibrations is from one snapshot, so its difference from the gap at rest is noisy. A gap is at Γ. It passes over one filled level for every 20 anions, and up to as many empty ones that are spread over fewer than ten atoms. The optical permittivity is from r²SCAN in VASP.", "check_against_measurements": {"summary": "Barriers for holes were compared with 18 photoemission values from three groups, mostly of simple oxides on GaN. A change of insulator within one group's values was 0.63 eV off, against 1.03 eV for predicting no change, but among the metal oxides alone it was hardly better than predicting no change. Barriers for electrons failed the same check (1.6 eV off, no better than no change), and oxynitrides, the interface's own dipole and the other properties are unchecked.", "properties": {"barrier for holes": {"bar": "missed, with an error in a change of 0.63 eV, where 0.5 was allowed and predicting no change gives 1.03", "least_change_taken_as_resolved": "0.65 eV"}}, "failed": {"barrier for electrons": "an error in a change of 1.63 eV, against a bar of 0.50 and 1.60 for predicting no change"}}, "known_limit": "Against 12 measured cases on GaN and SiC, ten of this method's conduction edges were within about 0.8 eV, as often high as low. MgO's was about 3 eV too low, and that of an oxide of Al and Ti 1.5 eV too high. So a change in the barrier for electrons between insulators was no better than predicting none.", "caveats": ["By our own rule, a cell is partly crystallised if its cations' strongest Bragg peak is over half a perfect crystal's. Glassy ones have 0.15 to 0.4 of it, and some lie between.", "The hybrid's gaps of these glasses can miss those of real films by about 2 eV either way. Silica's is 9.9 eV against a measured 8.9 (Afanas'ev and Stesmans, 2000), and MgO's barriers on GaN are 2.3 eV for holes and 0.1 for electrons, against a measured 1.2 and 2.8 (Supardan and colleagues, 2019)."], "quench_ps": 13.8, "partly_crystallised": false, "density_g_cm3": 1.977, "optical_permittivity_zz": 1.995, "gap_ev": {"r2scan": 5.498, "hse06": 6.624, "dielectric_dependent_pbe0": 10.107, "dielectric_dependent_pbe0_with_vibrations": 9.297}, "cations": {"Al": {"anions_around": 4.333, "median_bond_angstrom": 1.791}, "P": {"anions_around": 4.0, "median_bond_angstrom": 1.569}}, "largest_force_left_ev_angstrom": 0.164, "structure_from_learned_potential": {"lattice_angstrom": [[13.069, 0.0, 0.0], [0.0, 13.069, 0.0], [0.0, 0.0, 13.069]], "sites_fractional": [["P", 0.7813, 0.0893, 0.7695], ["O", 0.9942, 0.5975, 0.2688], ["O", 0.8037, 0.696, 0.9333], ["P", 0.2604, 0.2907, 0.4002], ["O", 0.228, 0.3998, 0.3531], ["O", 0.4264, 0.4795, 0.039], ["O", 0.5827, 0.9534, 0.5747], ["O", 0.8905, 0.2767, 0.2452], ["O", 0.4159, 0.5914, 0.8743], ["O", 0.6708, 0.1167, 0.0617], ["O", 0.9404, 0.4732, 0.7634], ["O", 0.6082, 0.1094, 0.3552], ["O", 0.9297, 0.3187, 0.8728], ["O", 0.2008, 0.2513, 0.4836], ["O", 0.0874, 0.8142, 0.2395], ["Al", 0.8933, 0.6037, 0.9632], ["O", 0.0975, 0.2579, 0.1909], ["O", 0.8017, 0.1502, 0.355], ["P", 0.2111, 0.2537, 0.1902], ["P", 0.366, 0.5468, 0.9759], ["O", 0.2045, 0.7821, 0.8738], ["P", 0.7058, 0.0724, 0.3915], ["P", 0.2253, 0.8467, 0.9611], ["O", 0.2626, 0.7492, 0.1758], ["O", 0.3728, 0.0698, 0.0168], ["O", 0.6133, 0.3367, 0.7069], ["O", 0.7363, 0.8605, 0.0207], ["O", 0.6388, 0.4837, 0.2433], ["P", 0.4402, 0.4083, 0.3891], ["P", 0.9971, 0.5124, 0.3614], ["O", 0.9058, 0.852, 0.9867], ["O", 0.775, 0.3881, 0.7779], ["O", 0.709, 0.3081, 0.2952], ["P", 0.6898, 0.2975, 0.7906], ["P", 0.6484, 0.4101, 0.3248], ["O", 0.005, 0.6034, 0.8865], ["O", 0.4306, 0.4994, 0.4502], ["O", 0.8406, 0.0261, 0.0268], ["O", 0.3784, 0.306, 0.4182], ["O", 0.3991, 0.4256, 0.2727], ["P", 0.8021, 0.8123, 0.9235], ["P", 0.8366, 0.9132, 0.0678], ["O", 0.7014, 0.4472, 0.4283], ["O", 0.0177, 0.4109, 0.3086], ["Al", 0.3437, 0.2407, 0.8495], ["P", 0.7549, 0.1071, 0.9911], ["P", 0.3756, 0.1802, 0.0662], ["O", 0.835, 0.4553, 0.5712], ["O", 0.1201, 0.4691, 0.8093], ["P", 0.6345, 0.0494, 0.5983], ["O", 0.2496, 0.5497, 0.2284], ["O", 0.3155, 0.6422, 0.0276], ["P", 0.9405, 0.2468, 0.9777], ["P", 0.0318, 0.5561, 0.783], ["P", 0.8174, 0.4383, 0.4639], ["O", 0.9422, 0.3254, 0.0625], ["P", 0.8485, 0.9028, 0.3456], ["O", 0.4556, 0.7292, 0.1385], ["O", 0.2979, 0.5154, 0.7456], ["O", 0.2559, 0.3398, 0.8172], ["O", 0.0579, 0.6155, 0.6942], ["O", 0.9378, 0.9654, 0.3663], ["O", 0.724, 0.0749, 0.8786], ["O", 0.7506, 0.2077, 0.7424], ["O", 0.6503, 0.2876, 0.8937], ["O", 0.0469, 0.4741, 0.129], ["O", 0.1439, 0.8334, 0.0528], ["O", 0.7803, 0.8581, 0.8253], ["O", 0.2878, 0.1201, 0.8512], ["O", 0.4403, 0.1956, 0.1544], ["O", 0.2612, 0.4948, 0.9326], ["P", 0.4203, 0.5452, 0.7601], ["O", 0.8912, 0.0787, 0.7753], ["O", 0.1052, 0.6579, 0.1204], ["O", 0.0235, 0.1747, 0.9654], ["O", 0.7439, 0.9698, 0.341], ["O", 0.8731, 0.5065, 0.3821], ["O", 0.8588, 0.904, 0.1763], ["O", 0.4602, 0.6118, 0.6828], ["O", 0.9235, 0.6156, 0.092], ["O", 0.5874, 0.1497, 0.6175], ["O", 0.4518, 0.3585, 0.6028], ["O", 0.842, 0.483, 0.9298], ["O", 0.8259, 0.7947, 0.3543], ["O", 0.2557, 0.2204, 0.2969], ["O", 0.3321, 0.8273, 0.0196], ["O", 0.4036, 0.9598, 0.8582], ["P", 0.8705, 0.4155, 0.841], ["P", 0.8149, 0.2625, 0.3285], ["O", 0.2285, 0.9661, 0.9468], ["O", 0.8436, 0.3211, 0.4298], ["O", 0.8264, 0.2039, 0.9786], ["O", 0.4704, 0.4381, 0.782], ["P", 0.0169, 0.5825, 0.1529], ["O", 0.2553, 0.364, 0.1678], ["P", 0.3544, 0.7366, 0.0967], ["P", 0.2827, 0.4479, 0.2538], ["P", 0.4911, 0.3392, 0.7042], ["Al", 0.9956, 0.3503, 0.1864], ["O", 0.7182, 0.0265, 0.6934], ["O", 0.0559, 0.5447, 0.449], ["O", 0.3745, 0.2574, 0.9785], ["O", 0.2514, 0.1828, 0.1071], ["P", 0.3307, 0.0265, 0.9075], ["O", 0.4494, 0.2527, 0.7701], ["O", 0.7282, 0.0663, 0.5081], ["P", 0.2348, 0.4518, 0.8241], ["P", 0.144, 0.7695, 0.1566], ["O", 0.5478, 0.3591, 0.3689]]}, "structure_after_r2scan": {"lattice_angstrom": [[12.935, -0.925, 1.285], [-0.925, 12.393, -1.928], [1.285, -1.928, 12.05]], "sites_fractional": [["P", 0.7325, 0.0452, 0.7214], ["O", 0.0129, 0.6418, 0.3276], ["O", 0.7933, 0.659, 0.0122], ["P", 0.217, 0.3296, 0.4403], ["O", 0.2045, 0.4515, 0.4336], ["O", 0.4154, 0.5236, 0.1203], ["O", 0.5371, 0.8766, 0.4944], ["O", 0.8751, 0.2814, 0.2406], ["O", 0.4662, 0.522, 0.9074], ["O", 0.61, 0.1143, 0.0716], ["O", 0.9895, 0.4276, 0.7633], ["O", 0.6504, 0.0173, 0.2647], ["O", 0.9159, 0.2645, 0.8404], ["O", 0.1645, 0.2997, 0.5435], ["O", 0.097, 0.8814, 0.3069], ["Al", 0.9061, 0.6077, 0.0174], ["O", 0.0946, 0.2703, 0.16], ["O", 0.7859, 0.1609, 0.3688], ["P", 0.1942, 0.2739, 0.2014], ["P", 0.3852, 0.5479, 0.0251], ["O", 0.2372, 0.7277, 0.894], ["P", 0.7253, 0.0299, 0.341], ["P", 0.2595, 0.8377, 0.9727], ["O", 0.2822, 0.821, 0.213], ["O", 0.4132, 0.0916, 0.9787], ["O", 0.6489, 0.3149, 0.6729], ["O", 0.7004, 0.8343, 0.0586], ["O", 0.7042, 0.4494, 0.2266], ["P", 0.4252, 0.436, 0.422], ["P", 0.9848, 0.559, 0.4107], ["O", 0.8367, 0.8095, 0.907], ["O", 0.8038, 0.3611, 0.7647], ["O", 0.6806, 0.2853, 0.3149], ["P", 0.6926, 0.2807, 0.7648], ["P", 0.6494, 0.4065, 0.3217], ["O", 0.0213, 0.6118, 0.9112], ["O", 0.432, 0.5016, 0.5401], ["O", 0.7495, 0.982, 0.9449], ["O", 0.342, 0.3255, 0.4058], ["O", 0.3877, 0.5024, 0.3469], ["P", 0.7402, 0.72, 0.9552], ["P", 0.7902, 0.9127, 0.0062], ["O", 0.67, 0.4808, 0.4487], ["O", 0.008, 0.4424, 0.3306], ["Al", 0.3525, 0.2205, 0.8207], ["P", 0.6939, 0.0958, 0.9727], ["P", 0.392, 0.2166, 0.0502], ["O", 0.7603, 0.5347, 0.6286], ["O", 0.1427, 0.4623, 0.8632], ["P", 0.5855, 0.9843, 0.5566], ["O", 0.2376, 0.6022, 0.3231], ["O", 0.3534, 0.6685, 0.0447], ["P", 0.9159, 0.2095, 0.947], ["P", 0.08, 0.5308, 0.8048], ["P", 0.7727, 0.4922, 0.5038], ["O", 0.9516, 0.3098, 0.0414], ["P", 0.9227, 0.952, 0.1826], ["O", 0.4842, 0.8218, 0.1535], ["O", 0.3367, 0.4764, 0.7732], ["O", 0.2461, 0.2997, 0.8258], ["O", 0.1445, 0.5608, 0.7064], ["O", 0.0018, 0.047, 0.2126], ["O", 0.6613, 0.0723, 0.8505], ["O", 0.7371, 0.1651, 0.6964], ["O", 0.629, 0.2939, 0.8795], ["O", 0.061, 0.4881, 0.1389], ["O", 0.1746, 0.8658, 0.0917], ["O", 0.6663, 0.6598, 0.8795], ["O", 0.3216, 0.0788, 0.8132], ["O", 0.4526, 0.2727, 0.1415], ["O", 0.2781, 0.4773, 0.9829], ["P", 0.4566, 0.5421, 0.7859], ["O", 0.8365, 0.0167, 0.7181], ["O", 0.1283, 0.6889, 0.1539], ["O", 0.9695, 0.1084, 0.9054], ["O", 0.8228, 0.9588, 0.2898], ["O", 0.8559, 0.5541, 0.4258], ["O", 0.8583, 0.9898, 0.0899], ["O", 0.4664, 0.6566, 0.7842], ["O", 0.9355, 0.6247, 0.1535], ["O", 0.5366, 0.0885, 0.6247], ["O", 0.5343, 0.2874, 0.5234], ["O", 0.8666, 0.4599, 0.9575], ["O", 0.938, 0.8327, 0.1231], ["O", 0.1774, 0.2492, 0.3224], ["O", 0.3669, 0.857, 0.025], ["O", 0.4441, 0.9271, 0.7959], ["P", 0.8923, 0.3804, 0.8385], ["P", 0.7903, 0.2699, 0.3391], ["O", 0.2647, 0.945, 0.9324], ["O", 0.8046, 0.3636, 0.4564], ["O", 0.7892, 0.1908, 0.9846], ["O", 0.5326, 0.4592, 0.6983], ["P", 0.0326, 0.607, 0.1918], ["O", 0.2565, 0.3938, 0.2192], ["P", 0.3845, 0.7965, 0.1145], ["P", 0.2707, 0.5014, 0.3309], ["P", 0.5346, 0.3233, 0.6476], ["Al", 0.9935, 0.3596, 0.1808], ["O", 0.6613, 0.9627, 0.6415], ["O", 0.0234, 0.6045, 0.5195], ["O", 0.3798, 0.2758, 0.9631], ["O", 0.2655, 0.1898, 0.1118], ["P", 0.3689, 0.0055, 0.8654], ["O", 0.4496, 0.2811, 0.7332], ["O", 0.6934, 0.0235, 0.4662], ["P", 0.2511, 0.4256, 0.8566], ["P", 0.1626, 0.8224, 0.2025], ["O", 0.5263, 0.3867, 0.3388]]}, "run_times": ["r²SCAN and HSE06 on the channel's crystal in our DFT code (4 atoms): 11 s on 16 vCPUs (Intel Xeon).", "melt, quench and vibrations of the glass with PET-MAD, 6 runs (109 atoms): 1,980 to 2,245 s each on 4 vCPUs (AMD EPYC).", "r²SCAN relaxation of the glass in our DFT code, 6 runs (109 atoms): 402 to 866 s each on 16 vCPUs (AMD EPYC, Intel Xeon).", "levels of the glass in our DFT code, once with HSE06 and twice with dielectric-dependent PBE0, 6 runs (109 atoms): 242 to 1,075 s each on 16 vCPUs (AMD EPYC, Intel Xeon).", "melt and quench of the insulator on the channel with PET-MAD, 10 runs (293 atoms): 911 to 1,901 s each on 16 vCPUs (AMD EPYC, Intel Xeon).", "r²SCAN relaxation of the stack in our DFT code, 10 runs (383 atoms): 719 to 1,563 s each on 16 vCPUs (AMD EPYC, Intel Xeon)."]}